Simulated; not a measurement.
{"kind": "the pinning of a ferroelectric domain wall by a point defect", "material": "AlN", "phase": "wurtzite (P6₃mc), whose non-polar parent has flat hexagonal layers. That phase is assumed, and needn't be the stable one, nor switch in practice", "condition": "on its own relaxed lattice", "wall": "180° wall on (10-10), the zigzag inversion boundary IDB*", "defect": "Y in place of Al paired with O in place of N, with a charge of +1", "site": "at (0.333, 0.667, 0) and (0.333, 0.667, −0.5) of the non-polar parent's cell", "method": "Plane-wave PAW DFT at 0 K, with no applied field and no zero-point energy, in our DFT code, whose builds are named with the runs below. The main method is r²SCAN+rVV10, on whose forces the structures were relaxed. The periodic cell has 216 sites and two walls, and is 24 Å long. Its vectors are held at the clean cell's, midway through a step. The defect repeats every 9.3 Å along the wall, one to 93 Å², and every energy is for that area. A uniform background balances its charge, with no correction. Its images make a charged sheet, whose field can attract a wall that is more polarisable than a domain. One wall was put at 4 places, 2.7 Å apart. At each, the defect began on its own site, wherever the switching had carried that, and its diffusion wasn't searched. Deep in a domain the defect lies 7.2 Å or more from either wall. Each time DFT relaxed it, the learned potential PET-MAD then relaxed 11 shaken copies, and DFT tried the lowest other forms that it found, and those from the wall's other places, if any. A wall's stated distance leaves out any slide or lean of under a fifth of a step. At its lowest place, the host's moves and any empty site count from a clean cell whose wall lies only about there, which can shift them by 0.1 Å or more. A climbing elastic band joins each place to the next. It began on the clean wall's path, and on another too where PET-MAD found a lower one from other orders of the moving rows. The wall was held flat, so that all the rows of atoms in one plane reverse together, and PET-MAD proposed the band's steps. A wall that moves row by row meets lower barriers. The values in r²SCAN, PBEsol, LDA and HSE06 are single points on the main method's structures, stretched to each one's own lattice, which tend to agree better than separate relaxations would. Our DFT code's energies are on a shifted 2×2×1 k-mesh, at a cutoff of 540 eV (510 in HSE06). Its search for lower electronic states was on for each of those points, which were closed shells, without spin.", "numerical_checks": "For 55 cases in AlN, GaN and ZnO, a cell of 1.5 or 2 times the area, with longer columns, changed 54 bindings by 0.012 eV on average (7% of their mean size, and 0.15 eV at most, though some under 0.04 eV rose by half or more), and one by 0.22 eV, or 46% (GaN's N vacancy with a charge of +3, which took another form in the wider cell). But the barrier through the defect, less the clean wall's, fell in 46 of the 47 that have one, on average by about 100% of its mean size, and in nine enough to change its sign. For three defects in PbTiO₃, at 2.25 times the area, those two changes were 27% and 87%. For six at HfO₂'s Pbca wall, at twice the area, they were 7% and 104%, and for a charged vacancy the second changed sign. At another of HfO₂'s (010) walls three bindings fell by 8 to 38%, most for a charged vacancy that had held the wall partway through a step. So barriers, and such bindings, hold only for the cell that is named. Other walls of fluorites, and the niobates, hadn't been compared so. In 16 cases VASP's bindings on the same structures differed by 4% on average. Three times as many shaken copies changed none of 15 defects in AlN, HfO₂ and PbTiO₃ by over 1 meV, but shakes can miss a lower form altogether. Only fluorites can have had such starts, and the method says if they did. ", "series": ["The 180° wall on (10-10), the zigzag inversion boundary IDB*, in AlN, on its own relaxed lattice, with a defect at (0.333, 0.667, 0) and (0.333, 0.667, −0.5) of the non-polar parent's cell, in a supercell of 216 sites, changing the defect"], "lab_check": "No measured barrier or binding energy was found, nor any directly measured wall energy, so those are unchecked. The main method met five of six marks on walls' structure and gap, which were set beforehand. At GaN's (10-10) wall one domain's Ga layers lie 7.5 pm along c from the other's N layers, against a measured 8 ± 1 (7% less), and the wall expands by 4.7 pm, against 0 ± 4, which is the miss (1.7% of the planes' spacing; Labat et al., doi:10.1021/acsnano.5b03857). That plane is lower than (11-20), as is seen. The gap there is unchanged within 0.4%, where luminescence suggests a fall of 0.55% (arXiv:1607.04036). That met its mark only barely, so small changes of a gap shouldn't be trusted. In GaN with 31% Sc, the steps between facing columns are 2% larger for the metals, and 15% smaller for N, than those imaged in a film that its authors modelled at that share (arXiv:2312.08645).", "frame": "The wall lies in the xy plane, with the domain A above it and B below, and a step moves it upwards, so that B grows. From the non-polar parent, A's cations are shifted against its anions towards +x, and B's towards −x, and at a 90° wall both towards +z as well. A row is a line of atoms along x.", "meanings": "The binding energy is how far the lowest of the wall's places lies below the defect deep in the domain that it prefers. It's about zero or negative for a defect that repels the wall. The highest climb is the largest rise from any place to a later one as the wall passes, where steps beyond those calculated are taken to have the clean barrier.", "binding_energy_eV": {"r²SCAN+rVV10": -0.009, "r²SCAN": -0.003, "PBEsol": 0.013, "LDA": 0.004, "HSE06": 0.02}, "energy_deep_in_B_less_that_deep_in_A_eV": {"r²SCAN+rVV10": -0.393, "r²SCAN": -0.374, "PBEsol": -0.374, "LDA": -0.396, "HSE06": -0.371}, "clean_wall's_barrier_eV": {"r²SCAN+rVV10": 3.109, "r²SCAN": 3.11, "PBEsol": 2.868, "LDA": 2.976, "HSE06": 3.071}, "barrier_of_the_step_through_the_defect_upwards_and_downwards_eV": {"r²SCAN+rVV10": [3.792, 3.601], "r²SCAN": [3.811, 3.616], "PBEsol": [3.464, 3.281], "LDA": [3.582, 3.401], "HSE06": [3.763, 3.555]}, "highest_climb_to_pass_the_defect_upwards_and_downwards_eV": {"r²SCAN+rVV10": [3.792, 3.801], "r²SCAN": [3.811, 3.814], "PBEsol": [3.464, 3.451], "LDA": [3.582, 3.578], "HSE06": [3.763, 3.743]}, "agreement": "Every method puts the defect's binding energy to the wall within 0.02 of zero. The methods agree on the sign of the barrier of the step through the defect, as the mean of its two directions, less the clean wall's, and span 16% of the largest value. The methods agree on the sign of the highest climb to pass the defect, in the harder direction, less the clean wall's barrier, and span 15% of the largest value.", "as_the_wall_passes": {"states": ["defect deep in A", "wall 3.6 Å below the pair's middle", "top of band 1", "wall 0.9 Å below the pair's middle", "top of band 2", "wall 1.8 Å above the pair's middle", "top of band 3", "wall 4.5 Å above the pair's middle", "defect deep in B"], "energies_eV": {"r²SCAN+rVV10": [0.0, -0.082, 3.179, -0.384, 3.408, -0.193, 2.714, -0.378, -0.393], "r²SCAN": [0.0, -0.085, 3.193, -0.371, 3.44, -0.176, 2.734, -0.358, -0.374], "PBEsol": [0.0, -0.064, 2.889, -0.387, 3.077, -0.204, 2.495, -0.361, -0.374], "LDA": [0.0, -0.065, 2.992, -0.4, 3.182, -0.219, 2.582, -0.382, -0.396], "HSE06": [0.0, -0.078, 3.135, -0.39, 3.373, -0.182, 2.7, -0.355, -0.371]}}, "in_r²SCAN+rVV10": {"clean_wall_energy_mJ_per_m2": 257, "single_domain": {"lattice_Å": {"a": 3.104, "c": 4.973}, "change_of_polarisation_as_the_wall_passes_by_Berry_phases_µC_per_cm2": 269.7}, "deep_in_A": {"Y in place of Al": {"distances_to_the_nearest_counter_ions_Å": [2.15, 2.15, 2.16, 2.26, 2.92], "Bader_charge": 1.97}, "O in place of N": {"distances_to_the_nearest_counter_ions_Å": [1.89, 1.89, 1.9, 2.69, 2.92], "Bader_charge": -1.76}, "from_the_first_part_to_the_second_Å": [-2.92, 0.0, 0.01], "furthest_move_of_a_host_atom": "Al, by 0.54 Å"}, "deep_in_B": {"Y in place of Al": {"distances_to_the_nearest_counter_ions_Å": [2.13, 2.13, 2.14, 2.23, 2.92], "Bader_charge": 1.98}, "O in place of N": {"distances_to_the_nearest_counter_ions_Å": [1.91, 1.92, 1.92, 2.23, 2.87], "Bader_charge": -1.73}, "from_the_first_part_to_the_second_Å": [-2.23, 0.0, 0.01], "furthest_move_of_a_host_atom": "N, by 0.28 Å"}, "at_the_lowest_of_the_wall's_places": {"Y in place of Al": {"distances_to_the_nearest_counter_ions_Å": [2.13, 2.13, 2.15, 2.34, 2.62], "Bader_charge": 1.98}, "O in place of N": {"distances_to_the_nearest_counter_ions_Å": [1.88, 1.9, 1.9, 2.62, 2.98], "Bader_charge": -1.75}, "from_the_first_part_to_the_second_Å": [-2.62, 0.0, -0.07], "furthest_move_of_a_host_atom": "Al, by 0.68 Å"}}, "from_the_last_filled_level_to_the_first_empty_one_on_the_k-mesh_deep_in_A_deep_in_B_and_at_the_lowest_place_eV": {"about": "The charged sheet bends the bands across this cell, which can narrow these by 1 eV or more, and in a squat cell its images can widen them. So they're neither the crystal's gap nor a lone defect's level.", "r²SCAN+rVV10": [5.02, 4.94, 4.63], "HSE06": [5.78, 5.74, 5.44], "with_the_walls_and_no_defect": {"r²SCAN+rVV10": 5.5, "HSE06": 6.26}}, "structure_in_r²SCAN+rVV10": {"about": "The atoms within 3.9 Å of the first-named part of the defect at the lowest of the wall's places, in Å from it.", "atoms": ["Y 0.000 0.000 0.000", "N -0.613 -1.782 0.995", "N -0.613 1.782 0.995", "N 0.061 0.000 -2.145", "N 2.337 0.000 -0.133", "O -2.622 0.000 -0.065", "Al 1.942 0.000 -2.048", "Al -2.447 -1.631 0.892", "Al -2.447 1.631 0.892", "Al 0.039 3.160 -0.023", "Al 0.039 -3.161 -0.023", "Al 0.036 -1.608 2.724", "Al 0.036 1.608 2.725", "Al 2.566 -1.640 0.880", "Al 2.567 1.640 0.880", "Al -0.610 1.570 -2.854", "Al -0.610 -1.570 -2.854", "N -0.539 0.000 3.534", "N 1.935 -1.554 2.636", "N 1.935 1.554 2.636", "Al -3.101 0.000 -1.885", "N -0.042 3.093 -1.910", "N -0.042 -3.093 -1.910", "N 1.959 3.113 -0.044", "N 1.959 -3.113 -0.044"]}, "run_times": ["r²SCAN+rVV10 relaxation of the unit cell in our DFT code, with starts or steps proposed by the learned potential PET-MAD, and its Berry phases (4 atoms): 26 s on 8 vCPUs (AMD EPYC).", "r²SCAN+rVV10 relaxations and elastic bands of a clean wall in our DFT code, with starts or steps proposed by the learned potential PET-MAD (36 atoms): 259 s on 8 vCPUs (AMD EPYC).", "r²SCAN+rVV10 single points in our DFT code, with a search for lower electronic states, 2 runs (36 to 216 atoms): 39 to 346 s each on 8 vCPUs (AMD EPYC).", "r²SCAN+rVV10 relaxations and elastic bands of the clean wall in the defect's cell, in our DFT code, with starts or steps proposed by the learned potential PET-MAD (216 atoms): 1,138 s on 16 vCPUs (AMD EPYC).", "r²SCAN+rVV10 relaxations of the defect with the wall at one place, in our DFT code, with starts or steps proposed by the learned potential PET-MAD, 6 runs (216 atoms): 122 to 406 s each on 16 vCPUs (AMD EPYC, Intel Xeon).", "r²SCAN+rVV10 relaxations in our DFT code, where the defect's forms at the wall's places differed, from each other's: 6 s on 16 vCPUs (AMD EPYC).", "r²SCAN+rVV10 elastic bands of one step of the wall, in our DFT code, with starts or steps proposed by the learned potential PET-MAD, 3 runs (216 atoms): 659 to 1,896 s each on 16 vCPUs (AMD EPYC, Intel Xeon).", "r²SCAN relaxation of the unit cell in our DFT code, with starts or steps proposed by the learned potential PET-MAD, and its Berry phases (4 atoms): 22 s on 8 vCPUs (AMD EPYC).", "r²SCAN single points in our DFT code, with a search for lower electronic states (216 atoms): 166 s on 8 vCPUs (AMD EPYC).", "PBEsol relaxation of the unit cell in our DFT code, with starts or steps proposed by the learned potential PET-MAD, and its Berry phases (4 atoms): 20 s on 8 vCPUs (AMD EPYC).", "PBEsol single points in our DFT code, with a search for lower electronic states (216 atoms): 149 s on 8 vCPUs (AMD EPYC).", "LDA relaxation of the unit cell in our DFT code, with starts or steps proposed by the learned potential PET-MAD, and its Berry phases (4 atoms): 17 s on 8 vCPUs (AMD EPYC).", "LDA single points in our DFT code, with a search for lower electronic states (216 atoms): 111 s on 8 vCPUs (AMD EPYC).", "HSE06 relaxation of the unit cell in our DFT code, with starts or steps proposed by the learned potential PET-MAD (4 atoms): 19 s on 8 vCPUs (AMD EPYC).", "HSE06 single points in our DFT code, with a search for lower electronic states (216 atoms): 57 s on one H200.", "r²SCAN+rVV10 single points in our DFT code, with a search for lower electronic states (216 atoms): 534 s on 16 vCPUs (AMD EPYC).", "r²SCAN single points in our DFT code, with a search for lower electronic states (216 atoms): 601 s on 16 vCPUs (AMD EPYC).", "PBEsol single points in our DFT code, with a search for lower electronic states (216 atoms): 356 s on 16 vCPUs (Intel Xeon).", "LDA single points in our DFT code, with a search for lower electronic states (216 atoms): 149 s on 16 vCPUs (AMD EPYC).", "HSE06 single points in our DFT code, with a search for lower electronic states (216 atoms): 5,088 s on 16 vCPUs (Intel Xeon)."]}